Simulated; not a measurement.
{"formula": "Ac3Si2S8I", "space_group": "C2/c", "property": "point defect", "of": {"defect": "N on S's site", "site": ["S", "8f", 0.1515, 0.1042, 0.8459]}, "method": {"name": "DD-RSH-CAM supercell at one k-point, with the atoms held where r²SCAN+rVV10 left them after a search in PBEsol, and corrected for its size", "program": "VASP 6.6.1, with our DFT code for the band gap and the permittivities, and pydefect 0.10.1 for the correction", "known_error": "Four deep acceptors' levels were 0.4 to 1.2 eV deeper than measured."}, "notes": ["Only the nearest neighbours are listed, so longer bonds may be left out.", "The remaining notes are on the crystal's structure and ground state.", "The gap in r²SCAN+rVV10 is typically 20 to 30% too narrow, by our tests."], "values": {"host_band_gap_eV": 4.61, "stable_charges": [0, -1], "further_charges_may_be_stable": true, "transition_levels": [{"charges": "0/-1", "above_valence_band_eV": 1.22, "below_conduction_band_eV": 3.4}]}, "structure": {"cell": {"a": 16.533, "b": 8.113, "c": 11.149, "beta": 98.15}, "sites": [["Ac", "4e", 0, 0.0891, 0.25], ["Ac", "8f", 0.1953, 0.3831, 0.6782], ["Si", "8f", 0.1599, 0.0374, 0.0304], ["S", "8f", 0.0702, 0.1467, 0.5416], ["S", "8f", 0.1457, 0.2379, 0.1461], ["S", "8f", 0.1515, 0.1042, 0.8459], ["S", "8f", 0.2223, 0.4313, 0.4146], ["I", "4e", 0, 0.5155, 0.25]], "relaxed_in": "r²SCAN+rVV10", "starting_structure": "a guess, made by putting other elements into another crystal's structure, and relaxing or resizing it with learned potentials"}, "ground_state": {"method": "r²SCAN+rVV10", "program": "our DFT code", "energy_above_hull_meV_per_atom": 0, "magnetic_order": "none"}, "notes_on_the_results": {"notes": ["Charges from +1 to −1 were calculated, in a supercell of 84 atoms whose images lie 11.1 Å apart. There, at one mean-value k-point, away from Γ, VASP relaxed ten defect structures with PBEsol, and then, with r²SCAN+rVV10, the best at each charge that the defect held. A relaxation stops, often at its first step in the second functional, once it is predicted to gain under 4 meV more in the first or 8 meV in the second, and that gain is counted. One that runs out of steps may have up to 50 meV left. The size correction (after Kumagai and Oba) uses a static permittivity of 10.8 to 12.1 by axis. Of three sites it is on the one that is lowest at a charge of −1, by 0.12 and 0.56 eV in PBEsol. Its other charges were started only there, and on another site its levels may differ. Of the four sites that S has, only three were calculated.", "VASP then ran DD-RSH-CAM on two of the defect's structures and on the perfect cell, with the atoms held. Those are the states that were stable in r²SCAN or might become so, and the hybrid hasn't tested any other charge. The valence-band top is the perfect cell's highest level, moved by r²SCAN's step from its k-point to the true top, and the gap of 4.6 eV is DD-RSH-CAM's by our DFT code. These values leave out spin–orbit coupling, which narrows the ground state's gap by 0.08 eV. DD-RSH-CAM's share of exact exchange falls from 100% at short range to 20% at long range, which is the inverse of the crystal's electronic permittivity, and is half way between at 0.4 Å.", "As the Fermi level rises through the gap, the defect's charge goes from 0 to −1. (0/−1) lies 1.22 eV above the valence-band top and 3.40 eV below the conduction-band bottom. No positive state was found to be stable in the gap (but no starting structure put a second hole into the first one's distortion).", "Counting from the valence-band top, the study from r²SCAN+rVV10's energies, in HSE06's gap of 4.0 eV, has (0/−1) at 0.81 eV. That puts (0/−1) 3.19 eV below HSE06's conduction-band bottom. That study's energy at a charge of 0 isn't plain r²SCAN's, whose self-interaction tends to spread a carrier. The trapped hole's energy is taken from its orbital, as calculated in the same structure without that carrier.", "At a charge of −1, it has 1 Si at 1.69 Å and 1 Ac at 2.69 Å, where S had 1 Si at 2.11 Å and 1 Ac at 3.02 Å, and lies 0.3 Å off the site. At a charge of 0, with one unpaired electron and 79% of the atoms' spin on one N, it has 1 Si at 1.72 Å and 1 Ac at 2.83 Å, where S had 1 Si at 2.11 Å and 1 Ac at 3.02 Å, and lies 0.3 Å off the site.", "With self-interaction taken out, the study in r²SCAN traps a hole 0.81 eV from the valence-band top, at a charge of 0. Methods can differ by half an eV or more on such a carrier, even on one structure."]}, "run_times": {"this_property": ["Our DFT code, r²SCAN DFPT permittivity and Born charges with their ground state (28 atoms, 18 k-points, 144-point k-mesh for the field's response in a reduced basis): 18 min on 16 vCPUs (Intel Xeon).", "Our DFT code, RPA@r²SCAN dielectric matrix at one q-point with its ground state (28 atoms, 1 k-point, 3,088 empty bands, 100 eV screening cutoff): 2.5 min on 16 vCPUs (Intel Xeon).", "Our DFT code, DD-RSH-CAM single point (28 atoms, 9 k-points): 3.2 min on 32 vCPUs (Intel Xeon).", "Our DFT code, DD-RSH-CAM's screened stand-in single point with band energies (28 atoms, 9 k-points, bands at 1 k-point): 3.5 min on 32 vCPUs (Intel Xeon).", "Our DFT code, r²SCAN single point (28 atoms, 18 k-points): 1.7 min on 4 vCPUs (Intel Xeon).", "Our DFT code, r²SCAN single point (28 atoms, 64 k-points): 20 s on 16 vCPUs (AMD EPYC).", "Our DFT code, r²SCAN single point with band energies, 4 runs (28 atoms): from 19 s (18 k-points, bands at 24 k-points) to 1.9 min (18 k-points, bands at 50 k-points) on 16 vCPUs, summing to 3.4 min.", "Our DFT code, HSE06 single point with band energies (28 atoms, 9 k-points, bands at 1 k-point): 5.7 min on 32 vCPUs (Intel Xeon).", "Our DFT code, r²SCAN DFPT Γ-point phonons, permittivity and Born charges with their ground state (28 atoms, 18 k-points, 144-point k-mesh for the field's response in a reduced basis): 85 min on 16 vCPUs (Intel Xeon).", "pydefect, finite-size charge corrections, 19 runs: 2 to 5 s each on 4 vCPUs, summing to 55 s.", "Its runs, timed or not, include those on the perfect crystal, and the semilocal search for the defect's structures."]}}